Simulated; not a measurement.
{"formula": "Ag3SbBr2F6", "space_group": "C2/m", "property": "core-level binding energy in X-ray photoemission", "of": {"line": "Sb 3d5/2"}, "method": {"name": "HSE06 without the valence electrons' spin–orbit coupling, with a core electron taken out of one atom in a supercell of 48 atoms, and the valence electrons relaxed (ΔSCF)", "program": "dft", "known_error": "In our tests without moments, this calculation in HSE06 put 15 measured lines of elements past Ti too low by 0.4 to 2.8 eV, so only differences between one element's crystals should be set against measurements."}, "notes": ["The hole leaves the supercell charged. The DFT code adds 0.60 eV for its periodic images, with the electrons' permittivity of 2.9 to 3.4 that it gives in r²SCAN.", "Counted from the valence band's top, an energy tells as much of that top as of the atom's charge, and a spectrum that is counted from the Fermi level would lie higher.", "The energies are the calculation's own, with no measured line to set their scale. In the supercell, the DFT code's search for a lower state of the electrons was off. Satellites, vibrations and surfaces are left out.", "The remaining notes are on the crystal's structure and ground state.", "r²SCAN puts Cu's and Ag's filled d levels too high, so such a compound's gap is typically 1 to 2 eV too narrow, and can close."], "values": {"binding_energy_from_the_valence_band_top_eV": 527.68, "counted_from": "the valence band's top"}, "structure": {"cell": {"a": 13.752, "b": 7.054, "c": 4.722, "beta": 92.15}, "sites": [["Ag", "2a", 0, 0, 0], ["Ag", "4f", 0.25, 0.25, 0.5], ["Sb", "2d", 0, 0.5, 0.5], ["Br", "4i", 0.1865, 0, 0.1392], ["F", "4i", 0.3896, 0, 0.7284], ["F", "8j", 0.0602, 0.3072, 0.7266]], "relaxed_in": "r²SCAN", "starting_structure": "a calculated one from the Alexandria database"}, "ground_state": {"method": "r²SCAN", "program": "dft", "energy_above_hull_meV_per_atom": 2, "magnetic_order": "none"}, "notes_on_the_results": {"notes": ["The same calculation in plain r²SCAN gives 530.59 eV. Part of that difference is the core's own, and alike in all of the element's crystals."]}, "run_times": {"this_property": ["HSE06 single point (12 atoms, 48 k-points): 27 s on 16 vCPUs (Intel Xeon).", "r²SCAN DFPT permittivity and Born charges with their ground state (12 atoms, 90 k-points, further k-points of its own for the field's response): 2.5 min on 16 vCPUs (Intel Xeon).", "pydefect, image-charge correction: 2 s on 4 vCPUs (AMD EPYC).", "HSE06 ΔSCF core-level binding energy from a ground state and a spin-polarised core-hole run (48 atoms, 12 k-points): 32 min on 32 vCPUs (Intel Xeon).", "r²SCAN single point (12 atoms, 48 k-points): 12 s on 4 vCPUs (Intel Xeon).", "r²SCAN ΔSCF core-level binding energy from a ground state and a spin-polarised core-hole run (48 atoms, 12 k-points): 2.0 min on 16 vCPUs (Intel Xeon).", "Together these used 18 vCPU-hours."]}}